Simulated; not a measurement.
{"series": "Al(CH3O)I2* → AlI2* + CH3O*, on the clean faces of conductors", "what_changes": "the face", "about": "These values are gathered from the members' own records, and the series may have further members that aren't given here. A pair of members is compared in the methods that have both. The methods disagree on it if two put it in opposite orders, each by more than any stated margin, and it's otherwise too close to tell if one is within that margin. Signs are counted likewise. A percentage is null where the mean size is within the margin. Agreement between methods doesn't show that they're right.", "quantities": [{"quantity": "the reaction's energy, in eV", "methods_and_checks": ["Plane-wave PAW DFT. rev-vdW-DF2 made the structures and vibrations, from starts that learned potentials proposed, and r²SCAN+rVV10, optB88-vdW and RPBE are single points on those structures. optB88-vdW is close kin to rev-vdW-DF2, so their agreement shows little, and RPBE has no dispersion, so it binds large fragments too weakly. A star marks what is adsorbed. Each fragment is alone in its cell on a clean face, where a film that grows is crowded and rough. Energies are electronic, with no zero-point energy unless they say so. Against 9 binding energies of H, O and small molecules on Ru, Rh and Ir, derived from measurements, the mean absolute error was 0.33 eV (29% of the mean size) in rev-vdW-DF2, 0.49 (43%) in r²SCAN+rVV10, 0.33 (29%) in optB88-vdW and 0.29 (25%) in RPBE. In rev-vdW-DF2, all of them were too strong. RPBE's error is mostly that of NH₃ and two alkanes, which it binds too weakly or not at all. In rev-vdW-DF2, 7 differences between them of over 0.2 eV (0.61 on average) were 25% off, and 100% had the right sign. So rev-vdW-DF2 missed our pass mark (0.2 eV and 25%, with differences under 50% off and 85% right in sign). Trends between faces are barely tested. No measured case had a halogen, a precursor or a large ligand, or was on Mo or a compound. In all 26 whole reactions that were checked against tabulated enthalpies (of metal halides, carbonyls and RuO₄), all four methods put the way from the gaseous precursor to the film too far uphill, by a mean 1.6 to 1.9 eV a molecule (47% to 57% of the mean size). Their spread doesn't show this error, and how it's shared among the steps is unknown."], "members": [{"member": "Al₃Ta(110)", "rev-vdW-DF2": 0.72, "r²SCAN+rVV10": 0.8, "optB88-vdW": 0.75, "RPBE": 0.62}, {"member": "D0₂₃-ZrAl₃(110)", "rev-vdW-DF2": 0.25, "r²SCAN+rVV10": 0.27, "optB88-vdW": 0.3, "RPBE": 0.16}], "agreement": {"margin": 0.05, "all methods but RPBE": {"on_each_member's_sign": {"agree": 2, "disagree": 0}, "on_each_pair's_order": {"agree": 1, "disagree": 0}}, "all methods": {"on_each_member's_sign": {"agree": 2, "disagree": 0}, "on_each_pair's_order": {"agree": 1, "disagree": 0}}, "r²SCAN+rVV10 against rev-vdW-DF2": {"on_each_member's_sign": {"agree": 2, "disagree": 0}, "on_each_pair's_order": {"agree": 1, "disagree": 0}, "mean_difference": 0.05, "mean_absolute_difference_as_percent_of_the_mean_size": 10.3, "mean_absolute_difference_in_changes_between_members_as_percent_of_their_mean_size": 12.8}, "optB88-vdW against rev-vdW-DF2": {"on_each_member's_sign": {"agree": 2, "disagree": 0}, "on_each_pair's_order": {"agree": 1, "disagree": 0}, "mean_difference": 0.04, "mean_absolute_difference_as_percent_of_the_mean_size": 8.2, "mean_absolute_difference_in_changes_between_members_as_percent_of_their_mean_size": 4.3}, "RPBE against rev-vdW-DF2": {"on_each_member's_sign": {"agree": 2, "disagree": 0}, "on_each_pair's_order": {"agree": 1, "disagree": 0}, "mean_difference": -0.095, "mean_absolute_difference_as_percent_of_the_mean_size": 19.6, "mean_absolute_difference_in_changes_between_members_as_percent_of_their_mean_size": 2.1}}}, {"quantity": "the barrier, as the rise from the reactants to the highest of them, the top and the products, in eV", "methods_and_checks": ["Plane-wave PAW DFT. rev-vdW-DF2 made the structures and vibrations, from starts that learned potentials proposed, and r²SCAN+rVV10, optB88-vdW and RPBE are single points on those structures. optB88-vdW is close kin to rev-vdW-DF2, so their agreement shows little, and RPBE has no dispersion, so it binds large fragments too weakly. A star marks what is adsorbed. Each fragment is alone in its cell on a clean face, where a film that grows is crowded and rough. Energies are electronic, with no zero-point energy unless they say so. Against 15 barriers of small molecules on Ru, Rh, Ir and NiAl, derived from measurements (three are those of functionals that match molecular beams, one of them RPBE), the mean absolute error was 0.41 eV (46% of the mean size) in rev-vdW-DF2, 0.50 (55%) in r²SCAN+rVV10, 0.35 (39%) in optB88-vdW and 0.16 (18%) in RPBE. On average rev-vdW-DF2 put the 7 from the gas 0.56 eV (77%) too low, the 5 splittings on the surface 0.29 eV (31%) too low and the 3 recombinations 0.28 eV (22%) too high. In rev-vdW-DF2, 29 differences between them of over 0.2 eV (0.87 on average) were 58% off, and 86% had the right sign. So rev-vdW-DF2 missed our pass mark (0.2 eV and 25%, with differences under 50% off and 85% right in sign). RPBE met it. Trends between faces are barely tested. No measured case had a halogen, a precursor or a large ligand, or was on Mo or a silicide. In all 26 whole reactions that were checked against tabulated enthalpies (of metal halides, carbonyls and RuO₄), all four methods put the way from the gaseous precursor to the film too far uphill, by a mean 1.6 to 1.9 eV a molecule (47% to 57% of the mean size). Their spread doesn't show this error, and how it's shared among the steps is unknown."], "members": [{"member": "Al₃Ta(110)", "note": "The top has a second imaginary mode, of 89i cm⁻¹, so a lower structure may lie near.", "rev-vdW-DF2": 0.91, "r²SCAN+rVV10": 1.02, "optB88-vdW": 0.93, "RPBE": 0.89}, {"member": "D0₂₃-ZrAl₃(110)", "rev-vdW-DF2": 0.73, "r²SCAN+rVV10": 0.83, "optB88-vdW": 0.76, "RPBE": 0.67}], "agreement": {"margin": 0.05, "all methods but RPBE": {"on_each_member's_sign": {"agree": 2, "disagree": 0}, "on_each_pair's_order": {"agree": 1, "disagree": 0}}, "all methods": {"on_each_member's_sign": {"agree": 2, "disagree": 0}, "on_each_pair's_order": {"agree": 1, "disagree": 0}}, "r²SCAN+rVV10 against rev-vdW-DF2": {"on_each_member's_sign": {"agree": 2, "disagree": 0}, "on_each_pair's_order": {"agree": 1, "disagree": 0}, "mean_difference": 0.105, "mean_absolute_difference_as_percent_of_the_mean_size": 12.8, "mean_absolute_difference_in_changes_between_members_as_percent_of_their_mean_size": 5.6}, "optB88-vdW against rev-vdW-DF2": {"on_each_member's_sign": {"agree": 2, "disagree": 0}, "on_each_pair's_order": {"agree": 1, "disagree": 0}, "mean_difference": 0.025, "mean_absolute_difference_as_percent_of_the_mean_size": 3.0, "mean_absolute_difference_in_changes_between_members_as_percent_of_their_mean_size": 5.6}, "RPBE against rev-vdW-DF2": {"on_each_member's_sign": {"agree": 2, "disagree": 0}, "on_each_pair's_order": {"agree": 1, "disagree": 0}, "mean_difference": -0.04, "mean_absolute_difference_as_percent_of_the_mean_size": 4.9, "mean_absolute_difference_in_changes_between_members_as_percent_of_their_mean_size": 22.2}}}]}